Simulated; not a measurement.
{"formula": "Ba2GeS5", "space_group": "Cm", "property": "electronic permittivity and Born charges", "method": {"name": "HSE06 perturbation theory, with the ions held, on the structure from r²SCAN+rVV10", "program": "dft", "known_error": "In our tests of HSE06 on 19 crystals without moments, the electronic permittivity was typically 2% from the measured one, and at worst 35% too low."}, "notes": ["The indices and the reflectance, at normal incidence, hold well below the gap and above the vibrations, and the polarisability is by Clausius and Mossotti's relation. A single permittivity is a mean over directions, and the single index and the reflectance follow from the mean electronic permittivity. The principal indices are listed lowest first, and the birefringence is their spread.", "Tensors have x along a and y in the plane of a and b, and a Born tensor is that of the atom at its site's listed position, with a row for each direction of the field. An element's sites are numbered in the structure's order.", "The structure's stability wasn't tested in HSE06.", "The remaining notes are on the crystal's structure and ground state.", "The gap in r²SCAN+rVV10 is typically 20 to 30% too narrow, by our tests."], "values": {"electronic_permittivity": 4.76, "refractive_index": 2.18, "principal_refractive_indices": [2.146, 2.194, 2.204], "birefringence": 0.058, "reflectance_below_the_gap": 0.138, "electronic_polarisability_Å3_per_formula_unit": 28.8, "electronic_permittivity_tensor": [[4.64, 0, -0.08], [0, 4.86, 0], [-0.08, 0, 4.78]], "born_charges_e": [{"site": "Ba", "mean": 2.8, "tensor": [[2.83, 0, -0.05], [0, 2.85, 0.18], [-0.07, 0.19, 2.72]]}, {"site": "Ge", "mean": 2.39, "tensor": [[2.42, 0, 0.01], [0, 2.66, 0], [-0.52, 0, 2.09]]}, {"site": "S1", "mean": -1.83, "tensor": [[-1.7, 0, -0.25], [0, -2.09, 0], [-0.12, 0, -1.72]]}, {"site": "S2", "mean": -1.28, "tensor": [[-1.62, 0, 0.2], [0, -1.61, 0], [0.21, 0, -0.6]]}, {"site": "S3", "mean": -1.14, "tensor": [[-1.36, 0, -0.33], [0, -1.14, 0], [0.11, 0, -0.93]]}, {"site": "S4", "mean": -1.87, "tensor": [[-1.71, 0.26, 0.24], [0.34, -1.76, -0.28], [0.23, -0.43, -2.14]]}]}, "structure": {"cell": {"a": 8.3, "b": 10.153, "c": 6.485, "beta": 127.5}, "sites": [["Ba", "4b", 0, 0.2395, 0], ["Ge", "2a", 0.4899, 0, 0.365], ["S", "2a", 0.2433, 0, 0.9458], ["S", "2a", 0.751, 0, 0.079], ["S", "2a", 0.7989, 0, 0.4328], ["S", "4b", 0.4846, 0.1945, 0.5062]], "relaxed_in": "r²SCAN+rVV10", "starting_structure": "a calculated one from the Alexandria database"}, "ground_state": {"method": "r²SCAN+rVV10", "program": "dft", "energy_above_hull_meV_per_atom": 88, "magnetic_order": "none"}, "run_times": {"this_property": ["HSE06 single point (8 atoms, 3×3×3 k-mesh): 11 s on 16 vCPUs (Intel Xeon).", "HSE06 DFPT permittivity and Born charges with their ground state (8 atoms, 3×3×3 k-mesh, further k-points of its own for the field's response): 98 s on 16 vCPUs (Intel Xeon).", "Together these used 29 vCPU-minutes."]}}